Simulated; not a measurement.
{"material": "amorphous Hf₄₈Al₂₈Si₂₄ oxide", "nominal_atomic_percent": {"Al": 9.79, "Hf": 16.78, "O": 65.03, "Si": 8.39}, "how_its_cells_were_made": "The learned potential PET-MAD-S 1.6 cooled 6 melts of about 102 atoms (starting temperature 4000 to 4500 K) at 88 to 99 K/ps, with its pressure corrected to DFT's, to 45% of their starting temperature, and then to 300 K in a few ps. VASP, in r²SCAN+rVV10 without spin, then relaxed each glass's atoms and volume at 0 K. Springs kept the hot anions from pairing. So fast a quench leaves more disorder than a real glass has, and the composition may really crystallise or unmix.", "cell": "Number 4 of 6. One cell's values scatter about the glass's.", "atoms_in_the_cell": {"Al": 10, "Hf": 17, "O": 67, "Si": 9}, "structure": {"method": "A learned potential's quench, last relaxed in r²SCAN+rVV10 by our DFT code.", "cubic_cell_side_angstrom": 10.809, "positions_angstrom": {"Al": [[2.8, 3.95, 6.92], [4.62, 10.47, 8.76], [8.98, 3.78, 7.01], [10.79, 9.27, 6.22], [1.26, 0.46, 4.66], [8.73, 8.97, 1.73], [8.13, 4.46, 3.86], [0.28, 4.23, 9.2], [6.18, 2.3, 2.6], [5.15, 2.26, 10.2]], "Hf": [[0.34, 7.57, 0.08], [2.39, 10.68, 0.02], [10.21, 0.63, 10.28], [8.35, 3.43, 0.44], [5.87, 4.76, 8.62], [7.48, 6.71, 0.19], [0.21, 6.42, 7.33], [7.09, 0.07, 0.62], [7.45, 6.56, 6.27], [2.66, 6.14, 2.17], [6.62, 9.7, 6.24], [1.09, 2.63, 2.02], [4.21, 1.31, 6.06], [7.48, 1.19, 8.36], [5.69, 6.87, 3.38], [4.42, 10.46, 3.23], [3.91, 7.39, 10.47]], "O": [[8.65, 3.29, 5.27], [9.5, 5.47, 3.47], [9.06, 9.59, 5.79], [0.81, 0.08, 6.46], [2.27, 3.1, 0.42], [0.3, 6.08, 9.36], [10.2, 3.11, 10.19], [3.75, 9.36, 9.96], [6.52, 8.04, 5.16], [0.14, 9.92, 4.29], [0.76, 0.99, 0.89], [6.29, 2.21, 0.74], [8.98, 2.31, 7.87], [10.54, 4.4, 7.52], [4.43, 3.97, 7.49], [9.89, 7.77, 1.52], [2.08, 6.96, 3.86], [3.9, 1.07, 9.9], [2.05, 4.05, 8.8], [2.8, 5.64, 10.78], [0.56, 9.55, 10.39], [0.94, 1.84, 3.77], [9.42, 6.42, 6.26], [8.96, 7.72, 9.82], [10.39, 8.45, 7.81], [9.1, 10.54, 1.03], [5.58, 0.62, 7.45], [9.09, 5.42, 0.74], [3.01, 0.32, 4.7], [0.71, 5.82, 1.52], [6.22, 10.71, 9.69], [8.31, 1.5, 10.38], [4.48, 6.78, 1.57], [7.1, 6.56, 2.1], [10.17, 3.57, 1.93], [2.19, 7.87, 0.85], [4.32, 5.34, 3.65], [6.51, 2.2, 4.4], [7.67, 0.81, 6.28], [7.58, 3.49, 2.45], [1.95, 5.53, 6.28], [5.65, 6.41, 7.28], [5.37, 10.72, 5.06], [1.11, 0.85, 9.04], [8.92, 10.33, 8.87], [6.31, 2.68, 8.89], [2.32, 4.14, 2.92], [8.94, 0.93, 4.08], [7.69, 8.35, 7.59], [3.1, 10.78, 1.79], [4.5, 3.9, 10.13], [5.09, 8.99, 7.55], [6.95, 5.52, 4.62], [6.11, 0.41, 2.38], [7.27, 4.71, 10.23], [5.75, 6.66, 9.91], [3.39, 7.08, 8.48], [1.15, 7.9, 6.08], [2.2, 2.22, 6.88], [3.2, 0.06, 7.52], [3.76, 7.46, 5.85], [4.49, 2.71, 2.82], [7.59, 4.8, 7.42], [8.39, 9.27, 3.37], [7.22, 8.83, 0.79], [3.59, 3.25, 5.22], [4.73, 8.62, 3.27]], "Si": [[4.44, 7.5, 7.34], [2.91, 4.14, 10.22], [7.93, 1.79, 5.02], [8.94, 8.73, 8.56], [10.1, 5.25, 2.02], [3.74, 3.81, 3.71], [1.76, 0.83, 7.59], [2.3, 6.94, 5.41], [9.31, 10.16, 4.28]]}}, "density": {"method": "The volume that VASP's r²SCAN+rVV10 gave after the learned potential's quench.", "known_error": "It was 4% from the measured density (root mean square) in 45 oxide glasses and dense films.", "g_per_cm3": 6.09}, "thermal_conductivity": {"method": "Calculated by the harmonic theory of Allen and Feldman, in r²SCAN+rVV10 without spin, by our plane-wave PAW DFT code. That relaxed the cell's atoms again at its volume, to 0.003 eV/Å, and found its force constants by perturbation theory, at 500 eV and Γ. They were interpolated to 4×4×4 wavevectors, with the long-ranged forces of the Born charges. A mode's diffusivity sums its couplings to the others by the heat flux, and we gave that sum's delta function a Gaussian's standard deviation of 1.3 meV, which is four spacings of the lower half of the modes. The modes have Bose–Einstein statistics, and the structure is frozen at every temperature. Anharmonicity, the long free paths of sound waves, any electrons' heat and a film's interfaces are left out.", "known_error": "It usually reads low, and it failed its check on films. For about 55 bulk oxide glasses at room temperature, it gave a median 0.8 of the measured value, and 0.65 to 1.1 for eight in ten. About a quarter of those were measured as diffusivities, which we multiplied by our own heat capacities. For 19 oxide and nitride films the median was 0.8 too, but that range was 0.5 to 1.6, and it predicted the changes between one laboratory's films no better than assuming none. In–Zn and In–Ga–Zn oxides read 0.45 to 0.75, and no oxide of Hf or Zr could be checked. Other temperatures are nearly unchecked, and the cold values can be much lower still, as Si₃N₄'s was at 100 K.", "at_300_k_w_per_m_k": 0.769, "along_x_y_and_z_at_300_k_w_per_m_k": [0.748, 0.762, 0.798], "by_temperature_w_per_m_k": {"100 K": 0.353, "150 K": 0.507, "200 K": 0.622, "250 K": 0.707, "300 K": 0.769, "400 K": 0.851, "500 K": 0.899, "600 K": 0.929}}, "dielectric_response": {"method": "Perturbation theory in r²SCAN+rVV10 by our DFT code, on a shifted 2×2×2 mesh, with the ions' part from the harmonic modes at Γ. One soft mode can dominate that part in a cell.", "known_error": "These weren't themselves checked against measurements. In 356 oxide cells both constants were a median 2% above those of a method in VASP, whose static constant erred by about 25% against measured oxides. That one was 1.6 to 1.8 times too high for five of nine films with much La or Zr, and only 0.4 to 0.6 of the four highest measured constants, those of Nb₂O₅, SrTa₂O₆, LaLuO₃ and a bismuth borate.", "electronic_dielectric_constant": 3.39, "static_dielectric_constant": 11.6, "mean_born_charges_e": {"Al": 2.93, "Hf": 4.72, "O": -2.09, "Si": 3.36}}, "run_times": ["r²SCAN+rVV10 relaxation, perturbation theory with a field and Allen–Feldman sums in our DFT code (103 atoms): 686 s on 16 vCPUs (AMD EPYC)."]}